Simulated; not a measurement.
{"formula": "La7Ir5In6Ge3", "space_group": "P-6", "property": "electric field gradients and quadrupole couplings", "method": {"name": "r²SCAN", "program": "dft", "known_error": "These runs use's own PAW data, which differ from the ground state's."}, "notes": ["The gradients are for atoms at rest. Vzz is the tensor's principal value of largest size. A coupling is the size of eQVzz/h, for the isotope's tabulated quadrupole moment Q (Stone, IAEA, INDC(NDS)-0833, 2021). A site's number counts its element's sites in the structure's order.", "Spin–orbit coupling is left out, which can move the gradients at and beside Ir and In. In our tests it moved some heavy elements' by next to nothing, and Bi's in Bi₂Se₃ by over half."], "structure": {"cell": {"a": 11.73, "c": 4.281}, "sites": [["La", "1a", 0, 0, 0], ["La", "3j", 0.0721, 0.3754, 0], ["La", "3j", 0.3782, 0.2915, 0], ["Ir", "1c", "1/3", "2/3", 0], ["Ir", "1e", "2/3", "1/3", 0], ["Ir", "3k", 0.2508, 0.0832, 0.5], ["In", "3k", 0.1674, 0.6463, 0.5], ["In", "3k", 0.5185, 0.1687, 0.5], ["Ge", "3k", 0.0786, 0.8431, 0.5]], "relaxed_in": "r²SCAN", "starting_structure": "a guess, made by putting other elements into another crystal's structure, and relaxing or resizing it with learned potentials"}, "values": {"sites": {"La1": {"Vzz_1e21_V_per_m2": -6.63, "asymmetry": 0.0, "isotope": "139La", "quadrupole_coupling_size_MHz": 33.0, "highest_NQR_line_MHz": 7.08}, "La2": {"Vzz_1e21_V_per_m2": 9.61, "asymmetry": 0.09, "isotope": "139La", "quadrupole_coupling_size_MHz": 47.9, "highest_NQR_line_MHz": 10.3}, "La3": {"Vzz_1e21_V_per_m2": 13.3, "asymmetry": 0.35, "isotope": "139La", "quadrupole_coupling_size_MHz": 66.1, "highest_NQR_line_MHz": 14.0}, "Ir1": {"Vzz_1e21_V_per_m2": 2.85, "asymmetry": 0.0, "Vzz_axis": "along c", "isotope": "191Ir", "quadrupole_coupling_size_MHz": 56.3, "highest_NQR_line_MHz": 28.2}, "Ir2": {"Vzz_1e21_V_per_m2": 8.04, "asymmetry": 0.0, "Vzz_axis": "along c", "isotope": "191Ir", "quadrupole_coupling_size_MHz": 159, "highest_NQR_line_MHz": 79.4}, "Ir3": {"Vzz_1e21_V_per_m2": 41.5, "asymmetry": 0.08, "Vzz_axis": "along c", "isotope": "191Ir", "quadrupole_coupling_size_MHz": 818, "highest_NQR_line_MHz": 409}, "In1": {"Vzz_1e21_V_per_m2": -8.16, "asymmetry": 0.75, "isotope": "115In", "quadrupole_coupling_size_MHz": 152, "highest_NQR_line_MHz": 24.2}, "In2": {"Vzz_1e21_V_per_m2": 12.4, "asymmetry": 0.42, "isotope": "115In", "quadrupole_coupling_size_MHz": 231, "highest_NQR_line_MHz": 37.9}, "Ge": {"Vzz_1e21_V_per_m2": 8.38, "asymmetry": 0.12, "isotope": "73Ge", "quadrupole_coupling_size_MHz": 39.7, "highest_NQR_line_MHz": 6.61}}}, "ground_state": {"method": "r²SCAN", "program": "dft", "energy_above_hull_meV_per_atom": 6, "magnetic_order": "none"}, "notes_on_the_results": {"notes": ["By Löwdin's projections in the DFT code, Ir1's d orbitals hold 8.16 electrons, and dxy + dx²−y² − (dxz + dyz)/2 − dz² is +0.06, with z along the axis of Vzz; Ir2's d orbitals hold 8.18 electrons, and dxy + dx²−y² − (dxz + dyz)/2 − dz² is +0.10, with z along the axis of Vzz; Ir3's d orbitals hold 8.12 electrons, and dxy + dx²−y² − (dxz + dyz)/2 − dz² is −0.11, with z along the axis of Vzz. These counts move charge from anions to cations, so they compare only between sites with like neighbours, and to about 0.03 electron. A positive imbalance makes Vzz more positive, but uneven p orbitals, which aren't counted, often outweigh it.", "The gradient at Ir1, Ir2 and Ir3 is less sure than the known error says.", "At La1, La2, La3, In1, In2 and Ge, a coarser mesh of k-points may change the gradient by up to a quarter, or by 0.04 × 10²¹ V/m² where it is small."]}, "run_times": {"this_property": ["r²SCAN single point with electric field gradients (21 atoms, 540 k-points): 6.9 min on 4 vCPUs (Intel Xeon).", "r²SCAN single point with electric field gradients on a coarser k-mesh as a check (21 atoms, 300 k-points): 4.0 min on 4 vCPUs (Intel Xeon).", "r²SCAN single point (21 atoms, 300 k-points): 55 s on 16 vCPUs (AMD EPYC).", "Together these used 58 vCPU-minutes."]}}